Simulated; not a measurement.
{"formula": "Ba8Ti3Nb4O24", "space_group": "P3m1", "property": "electric field gradients and quadrupole couplings", "method": {"name": "r²SCAN", "program": "dft", "known_error": "In our tests on 74 crystals, 83 quadrupole couplings of various elements lay typically 10% from the measured ones, and within 25% four times in five, though small ones can be far off."}, "notes": ["The gradients are for atoms at rest. Vzz is the tensor's principal value of largest size. A coupling is the size of eQVzz/h, for the isotope's tabulated quadrupole moment Q (Stone, IAEA, INDC(NDS)-0833, 2021). A site's number counts its element's sites in the structure's order.", "The remaining notes are on the crystal's structure and ground state.", "The gap in r²SCAN is typically 20 to 30% too narrow, by our tests."], "values": {"sites": {"Ba1": {"Vzz_1e21_V_per_m2": 2.87, "asymmetry": 0.0, "isotope": "137Ba", "quadrupole_coupling_size_MHz": 16.4, "highest_NQR_line_MHz": 8.19}, "Ba2": {"Vzz_1e21_V_per_m2": -3.98, "asymmetry": 0.0, "isotope": "137Ba", "quadrupole_coupling_size_MHz": 22.7, "highest_NQR_line_MHz": 11.4}, "Ba3": {"Vzz_1e21_V_per_m2": 0.24, "asymmetry": 0.0, "isotope": "137Ba", "quadrupole_coupling_size_MHz": 1.39, "highest_NQR_line_MHz": 0.697}, "Ba4": {"Vzz_1e21_V_per_m2": 4.33, "asymmetry": 0.0, "isotope": "137Ba", "quadrupole_coupling_size_MHz": 24.7, "highest_NQR_line_MHz": 12.4}, "Ba5": {"Vzz_1e21_V_per_m2": 1.33, "asymmetry": 0.0, "isotope": "137Ba", "quadrupole_coupling_size_MHz": 7.58, "highest_NQR_line_MHz": 3.79}, "Ba6": {"Vzz_1e21_V_per_m2": 1.06, "asymmetry": 0.0, "isotope": "137Ba", "quadrupole_coupling_size_MHz": 6.04, "highest_NQR_line_MHz": 3.02}, "Ba7": {"Vzz_1e21_V_per_m2": -1.39, "asymmetry": 0.0, "isotope": "137Ba", "quadrupole_coupling_size_MHz": 7.91, "highest_NQR_line_MHz": 3.96}, "Ba8": {"Vzz_1e21_V_per_m2": -3.35, "asymmetry": 0.0, "isotope": "137Ba", "quadrupole_coupling_size_MHz": 19.1, "highest_NQR_line_MHz": 9.57}, "Ti1": {"Vzz_1e21_V_per_m2": 1.02, "asymmetry": 0.0, "isotope": "49Ti", "quadrupole_coupling_size_MHz": 6.08, "highest_NQR_line_MHz": 1.3}, "Ti2": {"Vzz_1e21_V_per_m2": -1.07, "asymmetry": 0.0, "isotope": "49Ti", "quadrupole_coupling_size_MHz": 6.36, "highest_NQR_line_MHz": 1.36}, "Ti3": {"Vzz_1e21_V_per_m2": 0.12, "asymmetry": 0.0, "isotope": "49Ti", "quadrupole_coupling_size_MHz": 0.718, "highest_NQR_line_MHz": 0.154}, "Nb1": {"Vzz_1e21_V_per_m2": 3.83, "asymmetry": 0.0, "Vzz_axis": "along c", "isotope": "93Nb", "quadrupole_coupling_size_MHz": 29.6, "highest_NQR_line_MHz": 4.94}, "Nb2": {"Vzz_1e21_V_per_m2": 1.56, "asymmetry": 0.0, "Vzz_axis": "along c", "isotope": "93Nb", "quadrupole_coupling_size_MHz": 12.1, "highest_NQR_line_MHz": 2.01}, "Nb3": {"Vzz_1e21_V_per_m2": 1.01, "asymmetry": 0.0, "Vzz_axis": "along c", "isotope": "93Nb", "quadrupole_coupling_size_MHz": 7.84, "highest_NQR_line_MHz": 1.31}, "Nb4": {"Vzz_1e21_V_per_m2": 6.63, "asymmetry": 0.0, "Vzz_axis": "along c", "isotope": "93Nb", "quadrupole_coupling_size_MHz": 51.3, "highest_NQR_line_MHz": 8.55}, "O1": {"Vzz_1e21_V_per_m2": 2.23, "asymmetry": 0.07, "isotope": "17O", "quadrupole_coupling_size_MHz": 1.38, "highest_NQR_line_MHz": 0.413}, "O2": {"Vzz_1e21_V_per_m2": 0.87, "asymmetry": 0.06, "isotope": "17O", "quadrupole_coupling_size_MHz": 0.541, "highest_NQR_line_MHz": 0.162}, "O3": {"Vzz_1e21_V_per_m2": -3.02, "asymmetry": 0.27, "isotope": "17O", "quadrupole_coupling_size_MHz": 1.87, "highest_NQR_line_MHz": 0.554}, "O4": {"Vzz_1e21_V_per_m2": 1.67, "asymmetry": 0.25, "isotope": "17O", "quadrupole_coupling_size_MHz": 1.03, "highest_NQR_line_MHz": 0.307}, "O5": {"Vzz_1e21_V_per_m2": -2.45, "asymmetry": 0.34, "isotope": "17O", "quadrupole_coupling_size_MHz": 1.52, "highest_NQR_line_MHz": 0.446}, "O6": {"Vzz_1e21_V_per_m2": -2.13, "asymmetry": 0.2, "isotope": "17O", "quadrupole_coupling_size_MHz": 1.32, "highest_NQR_line_MHz": 0.392}, "O7": {"Vzz_1e21_V_per_m2": 1.7, "asymmetry": 0.15, "isotope": "17O", "quadrupole_coupling_size_MHz": 1.05, "highest_NQR_line_MHz": 0.314}, "O8": {"Vzz_1e21_V_per_m2": 2.0, "asymmetry": 0.11, "isotope": "17O", "quadrupole_coupling_size_MHz": 1.24, "highest_NQR_line_MHz": 0.37}}}, "structure": {"cell": {"a": 5.78, "c": 19.007}, "sites": [["Ba", "1a", 0, 0, 0], ["Ba", "1a", 0, 0, 0.2274], ["Ba", "1a", 0, 0, 0.5985], ["Ba", "1b", "1/3", "2/3", 0.0988], ["Ba", "1b", "1/3", "2/3", 0.4857], ["Ba", "1b", "1/3", "2/3", 0.7122], ["Ba", "1c", "2/3", "1/3", 0.3537], ["Ba", "1c", "2/3", "1/3", 0.8611], ["Ti", "1a", 0, 0, 0.4162], ["Ti", "1c", "2/3", "1/3", 0.531], ["Ti", "1c", "2/3", "1/3", 0.6717], ["Nb", "1a", 0, 0, 0.79], ["Nb", "1b", "1/3", "2/3", 0.2929], ["Nb", "1b", "1/3", "2/3", 0.9177], ["Nb", "1c", "2/3", "1/3", 0.1583], ["O", "3d", 0.1661, 0.8339, 0.3559], ["O", "3d", 0.1647, 0.8353, 0.841], ["O", "3d", 0.4918, 0.5082, 0.9666], ["O", "3d", 0.4964, 0.5036, 0.2356], ["O", "3d", 0.5188, 0.4812, 0.5985], ["O", "3d", 0.831, 0.169, 0.1146], ["O", "3d", 0.8336, 0.1664, 0.7221], ["O", "3d", 0.8356, 0.1644, 0.4744]], "relaxed_in": "r²SCAN", "starting_structure": "a calculated one from the Materials Project"}, "ground_state": {"method": "r²SCAN", "program": "dft", "energy_above_hull_meV_per_atom": 20, "magnetic_order": "none"}, "notes_on_the_results": {"notes": ["By Löwdin's projections, Nb1's d orbitals hold 3.07 electrons, and dxy + dx²−y² − (dxz + dyz)/2 − dz² is +0.03, with z along the axis of Vzz; Nb2's d orbitals hold 3.07 electrons, and dxy + dx²−y² − (dxz + dyz)/2 − dz² is +0.01, with z along the axis of Vzz; Nb4's d orbitals hold 3.14 electrons, and dxy + dx²−y² − (dxz + dyz)/2 − dz² is +0.11, with z along the axis of Vzz. These counts move charge from anions to cations, so they compare only between sites with like neighbours, and to about 0.03 electron. A positive imbalance makes Vzz more positive, but uneven p orbitals, which aren't counted, often outweigh it."]}, "run_times": {"this_property": ["r²SCAN single point with electric field gradients (39 atoms, 98 k-points): 27 s on 16 vCPUs (AMD EPYC).", "r²SCAN single point (39 atoms, 98 k-points): 32 s on 16 vCPUs (AMD EPYC).", "Together these used 16 vCPU-minutes."]}}